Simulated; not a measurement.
{"formula": "K3CeSb2O6", "space_group": "P-3m1", "property": "band gap", "method": {"name": "HSE06, without phonons or spin–orbit coupling", "program": "dft", "known_error": "We have no test on such magnets, and in our tests on 44 magnetic insulators of 3d metals HSE06 missed the measured gap by 0.7 eV on average."}, "notes": ["Spin–orbit coupling, which is left out, splits a partly filled f shell, and may change this gap markedly.", "The remaining notes are on the crystal's structure and ground state.", "r²SCAN+U can choose the wrong magnetic order, or give one to a crystal that really has none."], "caution": "The crystal's structure or ground state is in some doubt; see the notes after the results.", "structure": {"cell": {"a": 6.185, "c": 7.156}, "sites": [["K", "1a", 0, 0, 0], ["K", "2d", "1/3", "2/3", 0.359], ["Ce", "1b", 0, 0, 0.5], ["Sb", "2d", "1/3", "2/3", 0.8326], ["O", "6i", 0.1765, 0.8235, 0.6988]], "relaxed_in": "r²SCAN+U (U = 1 eV on Ce)", "starting_structure": "a guess, made by putting other elements into another crystal's structure, and relaxing or resizing it with learned potentials"}, "values": {"band_gap_eV": 2.3, "gap_type": "direct", "valence_top_at": "K", "conduction_bottom_at": "K", "least_direct_gap_eV": 2.3, "band_gap_with_spin_orbit_eV": null, "sizes_of_the_largest_moments_within_atomic_spheres_μB": {"Ce": 0.94}}, "ground_state": {"method": "r²SCAN+U", "program": "dft", "energy_above_hull_meV_per_atom": 0, "band_gap_eV": 0.86, "band_gap_with_spin_orbit_eV": 0.82, "magnetic_order": "ferromagnetic", "kind_of_order_is_decided_in_this_method": false}, "notes_on_the_results": {"notes": ["Both edges belong to the majority spin.", "HSE06 with spin–orbit coupling isn't set up here for magnets. The change that the coupling makes in r²SCAN+U would leave a gap of 2.26 eV, but what it does to this partly filled shell there needn't hold in HSE06.", "The remaining notes are on the crystal's structure and ground state.", "The magnetic order is undecided, since the lowest states are too close to rank with confidence."]}, "run_times": {"this_property": ["HSE06 single point with band energies (12 atoms, 36 k-points, bands at 3 k-points, spin-polarised): 2.2 min on 16 vCPUs (Intel Xeon)."]}}